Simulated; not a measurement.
{"formula": "MgRh2ZnGa2", "space_group": "P-3m1", "property": "relaxed structure and formation energy", "method": {"name": "r²SCAN", "program": "dft", "known_error": "On alloys and other crystals with few anions or none in our tests, it missed measured formation enthalpies by 0.05 eV per atom and volumes by 1.5% on average. Its competing phases and elements may have used any of our builds. Put on one zero, their energies agreed within 0.13 meV per atom in nine of ten, but about one magnetic run in fifty ended in another state."}, "notes": ["A learned potential took the relaxation's first steps, and DFT finished it. No distortion of lower symmetry was looked for, except any that an order of spins or orbitals brings, so the crystal may be unstable against one.", "The hull is built from a list of measured and predicted phases of these elements, in the same method. Most of those were relaxed by a learned potential and then loosely by DFT, which in a few left the potential's cell as it was.", "In our tests the cohesive energies of 22 transition metals missed by 0.4 eV per atom on average, and a compound carries its elements' errors in proportion.", "The states at the Fermi level are averaged over about 0.1 eV.", "The formation energy is relative to hcp Mg, fcc Rh, hcp Zn and α-Ga.", "Our list of phases has no other structure of this formula, so none was compared."], "values": {"formation_energy_eV_per_atom": -0.501, "energy_above_hull_meV_per_atom": 101, "cohesive_energy_eV_per_atom": 3.79, "band_gap_eV": 0.0, "states_at_fermi_level_per_eV_per_atom": 0.35, "unenhanced_sommerfeld_coefficient_mJ_per_K2_per_mol_of_atoms": 0.82, "density_g_per_cm3": 8.38, "volume_Å3_per_atom": 14.36, "magnetic_order": "none", "dimensions_of_bonding": 3, "is_polar": false, "nearest_neighbours_Å": {"Rh–Ga": 2.54, "Mg–Zn": 2.67}, "neighbours": {"Mg": "2 Zn at 2.67 Å, 6 Ga at 2.73 Å and 6 Rh at 2.97 Å", "Rh": "5 Ga (3 at 2.54, 1 at 2.60 and 1 at 2.74 Å), 3 Zn at 2.71 Å and 3 Mg at 2.97 Å", "Zn": "2 Mg at 2.67 Å, 6 Rh at 2.71 Å and 6 Ga at 2.93 Å", "Ga": "5 Rh (3 at 2.54, 1 at 2.60 and 1 at 2.74 Å), 3 Mg at 2.73 Å and 3 Zn at 2.93 Å"}, "shortest_distances_of_other_pairs_Å": {"Rh–Rh": 3.27, "Ga–Ga": 3.36}, "lowest_mixture_of_other_formulas": [{"formula": "MgRhGa2", "space_group": "P2_1/c", "share_of_atoms": 0.4, "formation_energy_eV_per_atom": -0.572, "structure_is_by_analogy": true}, {"formula": "MgRh4Ga3", "space_group": "R-3m", "share_of_atoms": 0.356, "formation_energy_eV_per_atom": -0.78, "structure_is_by_analogy": true}, {"formula": "RhZn3", "space_group": "I4/mmm", "share_of_atoms": 0.178, "formation_energy_eV_per_atom": -0.386, "structure_is_from": "Alexandria"}, {"formula": "Mg2RhZn3", "space_group": "R-3m", "share_of_atoms": 0.067, "formation_energy_eV_per_atom": -0.399, "structure_is_from": "Alexandria"}], "energy_above_that_mixture_meV_per_atom": 101}, "structure": {"cell": {"a": 4.317, "c": 5.339}, "sites": [["Mg", "1a", 0, 0, 0], ["Rh", "2d", "1/3", "2/3", 0.3023], ["Zn", "1b", 0, 0, 0.5], ["Ga", "2d", "1/3", "2/3", 0.7895]], "relaxed_in": "r²SCAN", "before_relaxation": {"source": "a calculated one from the Alexandria database", "space_group": "P-3m1", "cell": {"a": 4.368, "c": 5.403}, "sites": [["Mg", "1a", 0, 0, 0], ["Rh", "2d", "1/3", "2/3", 0.2915], ["Zn", "1b", 0, 0, 0.5], ["Ga", "2d", "1/3", "2/3", 0.7814]]}}, "notes_on_the_results": {"notes": ["No lower state came from starting with parallel spins."]}, "run_times": {"relaxation_and_ground_state": ["The learned potential PET-MAD, first guess at the structure, which DFT may not use (6 atoms): 15 s on 4 vCPUs (AMD EPYC).", "r²SCAN single point, 5 runs (6 atoms): from 3 s (448 k-points, light settings) to 7 s (135 k-points, spin-polarised) on 4 vCPUs (AMD EPYC), summing to 26 s.", "r²SCAN relaxation (6 atoms, 525 k-points, 5 steps): 7 s on 4 vCPUs (AMD EPYC).", "r²SCAN single point with band energies (6 atoms, 486 k-points, bands at 250 k-points): 6 s on 4 vCPUs (AMD EPYC).", "Together these used 3.6 vCPU-minutes."]}}